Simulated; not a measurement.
{"material": "Ti₂Pd₃ on GaP(110)", "family": "metallic compounds on III–V and II–VI semiconductors", "design": {"semiconductor": "GaP", "face": "(110)", "contact": "Ti2Pd3"}, "name": "Ti₂Pd₃ on GaP(110)", "semiconductor": "GaP", "semiconductor_face": "(110)", "contact": "Ti2Pd3", "contact_structure": "relaxed from COD 1522188", "contact_space_group": "Cmcm", "spin": "none, so any magnetic order is left out", "terminating_element": null, "segregated_element": null, "method": "Periodic cells of alternating semiconductor and contact, each with two interfaces and its own orientation of the contact, which takes the strain. The learned potential PET-MAD chose each cell's endings and arrangement. Our DFT code then relaxed all but the semiconductor's middle in r²SCAN (PAW, 480 eV). A barrier joins r²SCAN's Fermi level to the bulk's HSE06 band edges through the electrostatic potential in that middle, with spin–orbit coupling in the valence edge. It and the interface energy are means of the cell's two interfaces. The interface energy is against the bulk semiconductor and the strained contact, whose strain energy is the learned potential's, at the chemical potentials given, which are in the middle of any range that is left free, and against the pure element for any added atoms. That with no reservoir has each cell at the potentials that favour it least, of those that the two crystals allow. A relaxation has settled once its forces are under 0.12 eV/Å and the next step promises under 0.03 eV, or once they are under 0.35 eV/Å and two steps have gained under 0.03 eV.", "check_against_measurements": {"summary": "This method failed its comparison with measurements on such contacts. Against 47 published barriers of cleanly laid contacts on III–V crystals, nearly all pure metals and two on an antimony-covered face, it was 0.30 eV off (root mean square), and 0.19 eV too low on average. The difference between two contacts on one crystal was 0.22 eV off, which is worse than the 0.17 eV of predicting none, though the difference between two semiconductors under one metal did beat that. These compounds, the ordered alloys and interface energies are unchecked. So these values are this method's, and aren't known to be a real contact's.", "properties": {}}, "notes": ["every interface is clean and at 0 K; the search lets the outer 3 to 4 Å of each crystal mix, which for a reactive metal can take up most or all of the contact, as that may be only 11 Å thick", "the search is short and can miss the lowest arrangement, and the barriers have no image lowering or band bending", "the k-mesh is shifted to leave out the zone's centre, so states at a band's very edge aren't sampled; a negative barrier means that the Fermi level lies in the band, and its size is rough", "VASP supplied the band edges' small steps from the k-mesh to the true extrema, and the spin–orbit shift"], "electron_barrier_eV": 1.16, "hole_barrier_eV": 1.07, "hse06_band_gap_eV": 2.23, "interface_energy_J_per_m2": 0.43, "interface_energy_with_no_reservoir_J_per_m2": 0.83, "values_are": "means over the cells", "cells_without_a_result": 0, "barrier_standard_error_eV": 0.1, "barrier_standard_error_is": "from the 0.14 eV by which such a contact's cells usually scatter", "chemical_potentials_against_the_elements_eV": {"Ga": -0.53, "P": -0.53, "Ti": -0.79, "Pd": -0.52}, "cells": [{"contact_face": "(100)", "contact_strains_percent": [2.5, -5.0], "area_angstrom2": 105.0, "formula": "Ga75P75Pd70Ti40", "electron_barrier_eV": 1.16, "hole_barrier_eV": 1.07, "interface_energy_J_per_m2": 0.48, "k_mesh": [4, 2, 1], "largest_force_eV_per_angstrom": 0.068, "relaxation_settled": true, "thickest_mixed_layer_angstrom": 0.0, "contact_atoms": 110, "contact_atoms_over_3.6_angstrom_from_the_semiconductors": 70, "structure_from_the_learned_potential": {"lattice_angstrom": [[3.854, 5.45, 0.0], [-11.561, 10.9, 0.0], [4.538, -4.736, 44.523]], "species": ["Pd", "Pd", "Pd", "Pd", "Pd", "Pd", "Pd", "Pd", "Pd", "Pd", "Ti", "Ti", "Ti", "Ti", "Ti", "Ti", "Ti", "Ti", "Ti", "Ti", "Pd", "Pd", "Pd", "Pd", "Pd", "Pd", "Pd", "Pd", "Pd", "Pd", "P", "P", "P", "P", "P", "Ga", "Ga", "Ga", "Ga", "Ga", "Ga", "Ga", "Ga", "Ga", "Ga", "P", "P", "P", "P", "P", "P", "P", "P", "P", "P", "Ga", "Ga", "Ga", "Ga", "Ga", "Ga", "Ga", "Ga", "Ga", "Ga", "P", "P", "P", "P", "P", "Ga", "P", "Ga", "P", "Ga", "P", "Ga", "P", "Ga", "P", "Ga", "P", "Ga", "P", "Ga", "P", "Ga", "P", "Ga", "P", "Ga", "P", "Ga", "P", "Ga", "P", "Ga", "P", "Ga", "P", "Ga", "P", "Ga", "P", "Ga", "P", "Ga", "P", "Ga", "P", "Ga", "P", "Ga", "P", "Ga", "P", "Ga", "P", "Ga", "P", "Ga", "P", "Ga", "P", "Ga", "P", "Ga", "P", "Ga", "P", "Ga", "P", "Ga", "P", "Ga", "P", "Ga", "P", "Ga", "P", "P", "P", "P", "P", "P", "Ga", "Ga", "Ga", "Ga", "Ga", "Ga", "Ga", "Ga", "Ga", "Ga", "P", "P", "P", "P", "P", "P", "P", "P", "P", "P", "Ga", "Ga", "Ga", "Ga", "Ga", "Ga", "Ga", "Ga", "Ga", "P", "Ga", "P", "P", "P", "P", "Pd", "Pd", "Pd", "Pd", "Pd", "Pd", "Pd", "Pd", "Pd", "Pd", "Ti", "Ti", "Ti", "Ti", "Ti", "Ti", "Ti", "Ti", "Ti", "Ti", "Pd", "Pd", "Pd", "Pd", "Pd", "Pd", "Pd", "Pd", "Pd", "Pd", "Pd", "Pd", "Pd", "Pd", "Pd", "Pd", "Pd", "Pd", "Pd", "Pd", "Ti", "Ti", "Ti", "Ti", "Ti", "Ti", "Ti", "Ti", "Ti", "Ti", "Pd", "Pd", "Pd", "Pd", "Pd", "Pd", "Pd", "Pd", "Pd", "Pd", "Ti", "Ti", "Ti", "Ti", "Ti", "Ti", "Ti", "Ti", "Ti", "Ti", "Pd", "Pd", "Pd", "Pd", "Pd", "Pd", "Pd", "Pd", "Pd", "Pd"], "cartesian_positions_angstrom": [[-5.888, 10.382, -17.902], [-7.445, 7.747, -17.898], [-5.022, 6.046, -17.85], [-2.141, 4.557, -17.781], [-2.829, 8.742, -17.809], [-0.471, 7.169, -17.779], [-6.599, 14.885, -17.708], [2.645, 5.544, -17.691], [-8.398, 12.147, -17.68], [0.577, 2.68, -17.647], [-5.949, 12.595, -16.709], [0.158, 5.046, -16.648], [-3.509, 10.913, -16.7], [-1.747, 2.299, -16.577], [-5.235, 8.218, -16.623], [-8.069, 9.906, -16.59], [-0.636, 9.404, -16.537], [-2.629, 6.628, -16.246], [-8.747, 14.268, -16.209], [-10.609, 11.525, -15.925], [-2.126, 4.39, -15.014], [-6.186, 14.487, -15.007], [-7.534, 7.821, -15.057], [-5.488, 5.933, -15.043], [-5.801, 10.208, -15.038], [-3.139, 8.936, -15.001], [2.056, 5.514, -14.931], [0.356, 3.166, -14.917], [-7.792, 12.157, -14.9], [0.027, 7.498, -14.935], [-5.264, 8.034, -14.018], [-1.6, 2.154, -13.864], [-1.988, 6.788, -13.728], [-5.675, 12.446, -13.72], [-9.786, 12.588, -13.706], [-8.088, 10.033, -13.713], [-4.259, 4.34, -13.71], [-0.073, 5.247, -13.528], [-3.688, 10.942, -13.547], [-7.475, 16.041, -13.498], [-5.666, 8.392, -11.635], [-2.009, 8.025, -11.581], [-9.658, 13.666, -11.574], [-1.849, 2.784, -11.55], [-5.784, 13.489, -11.522], [-3.723, 9.694, -11.51], [-7.668, 14.928, -11.472], [-7.752, 9.468, -11.487], [-0.053, 9.368, -11.468], [0.034, 4.192, -11.438], [-5.727, 6.904, -9.736], [-9.641, 12.271, -9.662], [1.97, 6.822, -9.656], [-1.977, 6.756, -9.616], [-5.783, 12.194, -9.59], [-3.904, 5.423, -9.631], [-7.739, 10.896, -9.607], [-7.69, 16.341, -9.588], [-3.776, 10.972, -9.574], [0.018, 5.514, -9.546], [-5.746, 8.214, -7.747], [-1.943, 8.161, -7.701], [-1.908, 2.746, -7.72], [-9.632, 13.626, -7.708], [-5.785, 13.609, -7.69], [-3.869, 4.064, -7.712], [-7.715, 9.519, -7.704], [-3.82, 9.574, -7.687], [-7.702, 14.978, -7.68], [0.016, 4.105, -7.672], [-7.708, 10.893, -5.779], [-5.78, 12.251, -5.771], [-3.861, 5.442, -5.785], [-1.934, 6.801, -5.78], [-3.836, 10.919, -5.761], [-5.766, 6.835, -5.812], [-11.561, 10.906, -5.769], [-9.631, 12.259, -5.787], [0.008, 5.464, -5.758], [1.933, 6.825, -5.793], [-5.781, 13.625, -3.854], [-7.708, 9.538, -3.854], [-1.927, 8.175, -3.854], [-3.854, 4.088, -3.854], [-5.781, 8.175, -3.854], [-3.854, 9.538, -3.854], [1.927, 2.725, -3.854], [-7.708, 14.988, -3.854], [-1.927, 2.725, -3.854], [0.0, 4.088, -3.854], [-7.708, 10.9, -1.927], [-5.781, 12.262, -1.927], [-3.854, 5.45, -1.927], [-1.927, 6.812, -1.927], [-3.854, 10.9, -1.927], [-5.781, 6.812, -1.927], [0.0, 0.0, -1.927], [-9.634, 12.262, -1.927], [0.0, 5.45, -1.927], [1.927, 6.812, -1.927], [-5.781, 13.625, 0.0], [-7.708, 9.538, 0.0], [-1.927, 8.175, 0.0], [-3.854, 4.088, 0.0], [-5.781, 8.175, 0.0], [-3.854, 9.538, 0.0], [1.927, 2.725, 0.0], [-7.708, 14.988, 0.0], [-1.927, 2.725, 0.0], [0.0, 4.088, 0.0], [-7.708, 10.9, 1.927], [-5.781, 12.262, 1.927], [-3.854, 5.45, 1.927], [-1.927, 6.812, 1.927], [-3.854, 10.9, 1.927], [-5.781, 6.812, 1.927], [-11.561, 10.9, 1.927], [-9.634, 12.262, 1.927], [0.0, 5.45, 1.927], [1.927, 6.812, 1.927], [-5.781, 13.625, 3.854], [-7.708, 9.538, 3.854], [-1.927, 8.175, 3.854], [-3.854, 4.088, 3.854], [-5.781, 8.175, 3.854], [-3.854, 9.538, 3.854], [1.927, 2.725, 3.854], [-7.708, 14.988, 3.854], [-1.927, 2.725, 3.854], [0.0, 4.088, 3.854], [-7.717, 10.903, 5.77], [-5.788, 12.256, 5.782], [-3.844, 5.464, 5.76], [-1.918, 6.825, 5.797], [-3.867, 10.884, 5.788], [-5.791, 6.792, 5.768], [-11.565, 10.899, 5.778], [-9.642, 12.264, 5.784], [0.002, 5.455, 5.777], [1.929, 6.816, 5.79], [-7.718, 9.521, 7.675], [-3.832, 4.108, 7.676], [-7.722, 14.985, 7.705], [-3.882, 9.49, 7.705], [0.005, 4.096, 7.704], [-5.793, 13.619, 7.708], [-1.919, 2.736, 7.714], [-5.816, 8.141, 7.692], [-9.639, 13.62, 7.715], [-1.905, 8.198, 7.729], [-3.829, 5.528, 9.542], [-7.73, 16.375, 9.61], [-7.701, 10.866, 9.595], [-3.927, 10.845, 9.624], [0.012, 5.468, 9.619], [-5.842, 6.725, 9.591], [-5.8, 12.248, 9.638], [-9.631, 12.215, 9.627], [1.919, 6.844, 9.672], [-1.888, 6.861, 9.69], [-7.714, 14.947, 11.469], [-7.69, 9.484, 11.494], [-3.819, 4.246, 11.462], [-3.955, 9.402, 11.516], [0.048, 4.059, 11.508], [-5.855, 7.988, 11.55], [-5.773, 13.61, 11.569], [-9.604, 13.547, 11.55], [-1.871, 8.313, 11.584], [-1.949, 2.805, 11.58], [-7.402, 10.678, 13.489], [0.258, 5.156, 13.555], [-3.865, 5.346, 13.552], [-7.808, 15.594, 13.698], [-5.823, 12.446, 13.626], [-4.383, 9.832, 13.775], [1.822, 7.175, 13.711], [-5.831, 6.851, 13.746], [-9.409, 12.584, 13.768], [-1.564, 7.782, 13.915], [0.013, 1.415, 14.884], [0.474, 8.749, 14.918], [-4.009, 11.904, 15.024], [-1.74, 5.675, 14.95], [-3.811, 7.593, 15.049], [-2.057, 9.948, 15.074], [-7.388, 13.469, 15.064], [-9.4, 10.491, 15.072], [-6.401, 8.912, 15.093], [1.711, 3.765, 15.049], [1.151, 6.2, 15.934], [-6.841, 11.15, 16.405], [-0.803, 3.565, 16.205], [-5.036, 13.845, 16.466], [-1.471, 7.885, 16.558], [-4.285, 9.584, 16.666], [-9.625, 12.726, 16.664], [-5.949, 6.836, 16.699], [-7.724, 15.538, 16.621], [-3.535, 5.135, 16.736], [-0.565, 1.387, 17.661], [-2.958, 2.829, 17.648], [-1.059, 5.678, 17.709], [-7.386, 13.292, 17.831], [-4.442, 11.788, 17.852], [1.477, 4.186, 17.736], [-6.711, 8.98, 17.871], [-9.036, 10.597, 17.858], [-3.598, 7.393, 17.919], [-2.052, 10.032, 17.919], [-5.933, 6.864, 19.452], [-6.728, 11.221, 19.46], [-7.608, 15.594, 19.368], [-0.732, 3.537, 19.404], [-1.269, 7.914, 19.438], [-3.47, 5.046, 19.409], [-4.395, 9.494, 19.463], [-5.173, 13.843, 19.48], [-9.811, 12.78, 19.366], [1.122, 6.255, 19.481], [-1.983, 10.057, 20.686], [-6.658, 8.985, 20.729], [-7.43, 13.352, 20.719], [-0.445, 1.336, 20.7], [-1.199, 5.705, 20.682], [-3.682, 7.343, 20.728], [-4.462, 11.714, 20.738], [-9.131, 10.636, 20.669], [1.624, 4.068, 20.652], [-2.934, 2.982, 20.796], [-3.691, 5.067, 22.279], [-4.456, 9.425, 22.288], [-5.226, 13.781, 22.301], [-9.831, 12.684, 22.24], [0.934, 6.139, 22.282], [-5.907, 6.912, 22.266], [-6.687, 11.271, 22.288], [-7.442, 15.612, 22.25], [-0.503, 3.624, 22.245], [-1.297, 7.984, 22.278], [-3.745, 7.355, 23.847], [-4.509, 11.722, 23.869], [-9.108, 10.596, 23.823], [1.706, 4.068, 23.786], [-2.975, 2.991, 23.865], [-2.042, 10.079, 23.797], [-6.618, 8.986, 23.857], [-7.377, 13.305, 23.877], [-0.494, 1.335, 23.802], [-1.275, 5.7, 23.804], [-3.677, 5.153, 25.115], [-4.322, 9.503, 25.129], [-5.091, 13.844, 25.194], [-9.771, 12.74, 25.04], [1.002, 6.166, 25.099], [-6.035, 6.847, 25.075], [-6.736, 11.156, 25.184], [-7.526, 15.542, 25.085], [-0.556, 3.568, 25.061], [-1.456, 7.978, 25.127]]}, "structure_relaxed_in_r2scan": {"lattice_angstrom": [[3.854, 5.45, 0.0], [-11.561, 10.9, 0.0], [4.526, -4.751, 44.541]], "species": ["Pd", "Pd", "Pd", "Pd", "Pd", "Pd", "Pd", "Pd", "Pd", "Pd", "Ti", "Ti", "Ti", "Ti", "Ti", "Ti", "Ti", "Ti", "Ti", "Ti", "Pd", "Pd", "Pd", "Pd", "Pd", "Pd", "Pd", "Pd", "Pd", "Pd", "P", "P", "P", "P", "P", "Ga", "Ga", "Ga", "Ga", "Ga", "Ga", "Ga", "Ga", "Ga", "Ga", "P", "P", "P", "P", "P", "P", "P", "P", "P", "P", "Ga", "Ga", "Ga", "Ga", "Ga", "Ga", "Ga", "Ga", "Ga", "Ga", "P", "P", "P", "P", "P", "Ga", "P", "Ga", "P", "Ga", "P", "Ga", "P", "Ga", "P", "Ga", "P", "Ga", "P", "Ga", "P", "Ga", "P", "Ga", "P", "Ga", "P", "Ga", "P", "Ga", "P", "Ga", "P", "Ga", "P", "Ga", "P", "Ga", "P", "Ga", "P", "Ga", "P", "Ga", "P", "Ga", "P", "Ga", "P", "Ga", "P", "Ga", "P", "Ga", "P", "Ga", "P", "Ga", "P", "Ga", "P", "Ga", "P", "Ga", "P", "Ga", "P", "Ga", "P", "Ga", "P", "Ga", "P", "Ga", "P", "P", "P", "P", "P", "P", "Ga", "Ga", "Ga", "Ga", "Ga", "Ga", "Ga", "Ga", "Ga", "Ga", "P", "P", "P", "P", "P", "P", "P", "P", "P", "P", "Ga", "Ga", "Ga", "Ga", "Ga", "Ga", "Ga", "Ga", "Ga", "P", "Ga", "P", "P", "P", "P", "Pd", "Pd", "Pd", "Pd", "Pd", "Pd", "Pd", "Pd", "Pd", "Pd", "Ti", "Ti", "Ti", "Ti", "Ti", "Ti", "Ti", "Ti", "Ti", "Ti", "Pd", "Pd", "Pd", "Pd", "Pd", "Pd", "Pd", "Pd", "Pd", "Pd", "Pd", "Pd", "Pd", "Pd", "Pd", "Pd", "Pd", "Pd", "Pd", "Pd", "Ti", "Ti", "Ti", "Ti", "Ti", "Ti", "Ti", "Ti", "Ti", "Ti", "Pd", "Pd", "Pd", "Pd", "Pd", "Pd", "Pd", "Pd", "Pd", "Pd", "Ti", "Ti", "Ti", "Ti", "Ti", "Ti", "Ti", "Ti", "Ti", "Ti", "Pd", "Pd", "Pd", "Pd", "Pd", "Pd", "Pd", "Pd", "Pd", "Pd"], "cartesian_positions_angstrom": [[-5.879, 10.385, -17.904], [-7.438, 7.776, -17.906], [-5.021, 6.058, -17.85], [-2.12, 4.543, -17.798], [-2.823, 8.768, -17.836], [-0.441, 7.171, -17.791], [-6.572, 14.894, -17.71], [2.608, 5.515, -17.694], [-8.385, 12.146, -17.695], [0.588, 2.7, -17.678], [-5.954, 12.609, -16.736], [0.169, 5.056, -16.655], [-3.492, 10.932, -16.703], [-1.74, 2.282, -16.609], [-5.206, 8.249, -16.616], [-8.07, 9.918, -16.586], [-0.634, 9.415, -16.543], [-2.614, 6.636, -16.219], [-8.74, 14.268, -16.208], [-10.605, 11.536, -15.867], [-2.107, 4.336, -15.036], [-6.186, 14.476, -15.001], [-7.551, 7.783, -15.061], [-5.465, 5.982, -15.037], [-5.786, 10.295, -15.026], [-3.074, 8.985, -15.053], [2.086, 5.526, -14.947], [0.362, 3.153, -14.941], [-7.82, 12.184, -14.903], [0.027, 7.46, -14.957], [-5.278, 8.11, -14.038], [-1.625, 2.185, -13.899], [-1.987, 6.767, -13.742], [-5.692, 12.445, -13.729], [-9.817, 12.577, -13.714], [-8.041, 10.018, -13.751], [-4.261, 4.309, -13.78], [-0.054, 5.235, -13.563], [-3.647, 10.936, -13.551], [-7.511, 16.005, -13.483], [-5.682, 8.405, -11.659], [-2.026, 8.012, -11.605], [-9.684, 13.632, -11.565], [-1.877, 2.783, -11.582], [-5.787, 13.464, -11.532], [-3.729, 9.698, -11.503], [-7.687, 14.899, -11.462], [-7.775, 9.468, -11.502], [-0.082, 9.379, -11.512], [0.019, 4.179, -11.457], [-5.731, 6.911, -9.741], [-9.654, 12.257, -9.642], [1.955, 6.826, -9.665], [-1.983, 6.751, -9.627], [-5.793, 12.191, -9.586], [-3.918, 5.417, -9.659], [-7.749, 10.885, -9.618], [-7.71, 16.333, -9.593], [-3.778, 10.975, -9.57], [0.011, 5.503, -9.564], [-5.748, 8.208, -7.755], [-1.946, 8.152, -7.715], [-1.917, 2.741, -7.732], [-9.642, 13.622, -7.706], [-5.792, 13.609, -7.696], [-3.876, 4.067, -7.726], [-7.717, 9.517, -7.708], [-3.82, 9.572, -7.688], [-7.711, 14.977, -7.681], [0.01, 4.104, -7.681], [-7.71, 10.889, -5.782], [-5.783, 12.254, -5.771], [-3.863, 5.437, -5.792], [-1.934, 6.803, -5.78], [-3.839, 10.916, -5.763], [-5.769, 6.835, -5.81], [-11.568, 10.903, -5.77], [-9.635, 12.258, -5.782], [0.003, 5.458, -5.764], [1.927, 6.827, -5.793], [-5.781, 13.625, -3.854], [-7.708, 9.538, -3.854], [-1.927, 8.175, -3.854], [-3.854, 4.088, -3.854], [-5.781, 8.175, -3.854], [-3.854, 9.538, -3.854], [1.927, 2.725, -3.854], [-7.708, 14.988, -3.854], [-1.927, 2.725, -3.854], [0.0, 4.088, -3.854], [-7.708, 10.9, -1.927], [-5.781, 12.262, -1.927], [-3.854, 5.45, -1.927], [-1.927, 6.812, -1.927], [-3.854, 10.9, -1.927], [-5.781, 6.812, -1.927], [0.0, 0.0, -1.927], [-9.634, 12.262, -1.927], [0.0, 5.45, -1.927], [1.927, 6.812, -1.927], [-5.781, 13.625, 0.0], [-7.708, 9.538, 0.0], [-1.927, 8.175, 0.0], [-3.854, 4.088, 0.0], [-5.781, 8.175, 0.0], [-3.854, 9.538, 0.0], [1.927, 2.725, 0.0], [-7.708, 14.988, 0.0], [-1.927, 2.725, 0.0], [0.0, 4.088, 0.0], [-7.708, 10.9, 1.927], [-5.781, 12.262, 1.927], [-3.854, 5.45, 1.927], [-1.927, 6.812, 1.927], [-3.854, 10.9, 1.927], [-5.781, 6.812, 1.927], [-11.561, 10.9, 1.927], [-9.634, 12.262, 1.927], [0.0, 5.45, 1.927], [1.927, 6.812, 1.927], [-5.781, 13.625, 3.854], [-7.708, 9.538, 3.854], [-1.927, 8.175, 3.854], [-3.854, 4.088, 3.854], [-5.781, 8.175, 3.854], [-3.854, 9.538, 3.854], [1.927, 2.725, 3.854], [-7.708, 14.988, 3.854], [-1.927, 2.725, 3.854], [0.0, 4.088, 3.854], [-7.71, 10.907, 5.77], [-5.782, 12.267, 5.784], [-3.842, 5.462, 5.762], [-1.918, 6.83, 5.795], [-3.865, 10.885, 5.79], [-5.788, 6.796, 5.767], [-11.56, 10.898, 5.785], [-9.636, 12.268, 5.777], [0.001, 5.454, 5.777], [1.931, 6.816, 5.786], [-7.703, 9.538, 7.681], [-3.824, 4.113, 7.68], [-7.705, 14.994, 7.721], [-3.873, 9.502, 7.711], [0.01, 4.098, 7.704], [-5.776, 13.628, 7.715], [-1.915, 2.732, 7.714], [-5.807, 8.147, 7.693], [-9.628, 13.63, 7.704], [-1.902, 8.203, 7.731], [-3.808, 5.525, 9.554], [-7.704, 16.379, 9.639], [-7.67, 10.896, 9.6], [-3.909, 10.847, 9.642], [0.008, 5.476, 9.616], [-5.823, 6.729, 9.582], [-5.766, 12.276, 9.646], [-9.612, 12.231, 9.601], [1.932, 6.834, 9.66], [-1.88, 6.876, 9.687], [-7.689, 14.976, 11.522], [-7.654, 9.536, 11.5], [-3.802, 4.243, 11.476], [-3.939, 9.407, 11.53], [0.036, 4.064, 11.496], [-5.832, 7.999, 11.532], [-5.737, 13.653, 11.574], [-9.588, 13.594, 11.495], [-1.858, 8.316, 11.604], [-1.95, 2.774, 11.577], [-7.209, 10.662, 13.532], [0.245, 5.136, 13.556], [-3.814, 5.343, 13.58], [-7.676, 15.496, 13.816], [-5.794, 12.547, 13.647], [-4.322, 9.811, 13.814], [1.793, 7.156, 13.732], [-5.76, 6.882, 13.703], [-9.596, 12.706, 13.702], [-1.57, 7.822, 13.945], [-0.037, 1.428, 14.918], [0.495, 8.752, 14.953], [-3.908, 11.932, 14.937], [-1.693, 5.694, 14.979], [-3.768, 7.557, 15.09], [-2.003, 9.956, 15.107], [-7.601, 13.213, 15.06], [-9.25, 10.759, 15.042], [-6.35, 8.893, 15.116], [1.681, 3.756, 15.06], [1.154, 6.222, 15.943], [-6.889, 11.097, 16.517], [-0.812, 3.565, 16.27], [-5.111, 13.833, 16.216], [-1.451, 7.881, 16.602], [-4.295, 9.595, 16.666], [-9.698, 12.745, 16.769], [-5.947, 6.823, 16.74], [-7.713, 15.504, 16.558], [-3.536, 5.153, 16.735], [-0.588, 1.329, 17.682], [-2.955, 2.887, 17.712], [-1.123, 5.654, 17.75], [-7.361, 13.322, 17.814], [-4.51, 11.83, 17.78], [1.519, 4.201, 17.765], [-6.784, 8.919, 17.864], [-9.141, 10.523, 17.82], [-3.614, 7.417, 17.937], [-2.076, 10.017, 17.947], [-5.972, 6.842, 19.473], [-6.825, 11.191, 19.441], [-7.639, 15.572, 19.406], [-0.687, 3.515, 19.436], [-1.301, 7.89, 19.463], [-3.522, 5.086, 19.433], [-4.46, 9.53, 19.439], [-5.185, 13.83, 19.536], [-9.769, 12.759, 19.399], [1.098, 6.252, 19.516], [-1.996, 10.043, 20.709], [-6.663, 8.97, 20.749], [-7.42, 13.335, 20.748], [-0.445, 1.326, 20.735], [-1.206, 5.684, 20.71], [-3.722, 7.369, 20.733], [-4.526, 11.709, 20.736], [-9.181, 10.618, 20.707], [1.607, 4.068, 20.698], [-2.956, 3.0, 20.782], [-3.691, 5.073, 22.273], [-4.467, 9.434, 22.277], [-5.239, 13.768, 22.324], [-9.834, 12.671, 22.265], [0.93, 6.145, 22.296], [-5.917, 6.9, 22.268], [-6.716, 11.26, 22.288], [-7.469, 15.604, 22.273], [-0.517, 3.607, 22.255], [-1.3, 7.98, 22.285], [-3.776, 7.35, 23.825], [-4.536, 11.715, 23.835], [-9.134, 10.597, 23.833], [1.675, 4.073, 23.804], [-3.003, 2.995, 23.854], [-2.022, 10.057, 23.782], [-6.601, 8.973, 23.846], [-7.369, 13.299, 23.884], [-0.466, 1.323, 23.823], [-1.267, 5.685, 23.806], [-3.673, 5.166, 25.106], [-4.293, 9.492, 25.096], [-5.065, 13.832, 25.192], [-9.758, 12.739, 25.051], [0.988, 6.185, 25.102], [-6.077, 6.823, 25.063], [-6.734, 11.144, 25.174], [-7.525, 15.531, 25.092], [-0.577, 3.55, 25.061], [-1.468, 7.955, 25.123]]}}, {"contact_face": "(100)", "contact_strains_percent": [4.1, -6.5], "area_angstrom2": 105.0, "formula": "Ga75P75Pd70Ti40", "electron_barrier_eV": 1.16, "hole_barrier_eV": 1.07, "interface_energy_J_per_m2": 0.38, "k_mesh": [4, 2, 1], "largest_force_eV_per_angstrom": 0.067, "relaxation_settled": true, "thickest_mixed_layer_angstrom": 0.0, "contact_atoms": 110, "contact_atoms_over_3.6_angstrom_from_the_semiconductors": 70, "structure_from_the_learned_potential": {"lattice_angstrom": [[3.854, 5.45, 0.0], [-11.561, 10.9, 0.0], [0.681, 0.717, 44.516]], "species": ["Pd", "Pd", "Pd", "Pd", "Pd", "Pd", "Pd", "Pd", "Pd", "Pd", "Ti", "Ti", "Ti", "Ti", "Ti", "Ti", "Ti", "Ti", "Ti", "Ti", "Pd", "Pd", "Pd", "Pd", "Pd", "Pd", "Pd", "Pd", "Pd", "Pd", "P", "P", "P", "P", "P", "Ga", "Ga", "Ga", "Ga", "Ga", "Ga", "Ga", "Ga", "Ga", "Ga", "P", "P", "P", "P", "P", "P", "P", "P", "P", "P", "Ga", "Ga", "Ga", "Ga", "Ga", "Ga", "Ga", "Ga", "Ga", "Ga", "P", "P", "P", "P", "P", "Ga", "P", "Ga", "P", "Ga", "P", "Ga", "P", "Ga", "P", "Ga", "P", "Ga", "P", "Ga", "P", "Ga", "P", "Ga", "P", "Ga", "P", "Ga", "P", "Ga", "P", "Ga", "P", "Ga", "P", "Ga", "P", "Ga", "P", "Ga", "P", "Ga", "P", "Ga", "P", "Ga", "P", "Ga", "P", "Ga", "P", "Ga", "P", "Ga", "P", "Ga", "P", "Ga", "P", "Ga", "P", "Ga", "P", "Ga", "P", "Ga", "P", "Ga", "P", "Ga", "P", "Ga", "P", "Ga", "P", "P", "P", "P", "P", "P", "Ga", "Ga", "Ga", "Ga", "Ga", "Ga", "Ga", "Ga", "Ga", "Ga", "P", "P", "P", "P", "P", "P", "P", "P", "P", "P", "Ga", "Ga", "Ga", "Ga", "Ga", "Ga", "Ga", "Ga", "P", "Ga", "Ga", "P", "P", "P", "P", "Pd", "Pd", "Pd", "Pd", "Pd", "Pd", "Pd", "Pd", "Pd", "Pd", "Ti", "Ti", "Ti", "Ti", "Ti", "Ti", "Ti", "Ti", "Ti", "Ti", "Pd", "Pd", "Pd", "Pd", "Pd", "Pd", "Pd", "Pd", "Pd", "Pd", "Pd", "Pd", "Pd", "Pd", "Pd", "Pd", "Pd", "Pd", "Pd", "Pd", "Ti", "Ti", "Ti", "Ti", "Ti", "Ti", "Ti", "Ti", "Ti", "Ti", "Pd", "Pd", "Pd", "Pd", "Pd", "Pd", "Pd", "Pd", "Pd", "Pd", "Ti", "Ti", "Ti", "Ti", "Ti", "Ti", "Ti", "Ti", "Ti", "Ti", "Pd", "Pd", "Pd", "Pd", "Pd", "Pd", "Pd", "Pd", "Pd", "Pd"], "cartesian_positions_angstrom": [[0.26, 2.293, -17.894], [1.823, 4.926, -17.899], [-6.0, 10.006, -17.777], [-8.881, 11.493, -17.852], [-6.688, 14.186, -17.807], [-4.332, 12.615, -17.778], [-2.748, 3.97, -17.709], [-5.061, 5.542, -17.686], [-3.277, 8.131, -17.646], [-0.677, 6.699, -17.686], [1.763, 7.14, -16.703], [-3.697, 10.494, -16.647], [-11.216, 10.908, -16.699], [-5.602, 7.747, -16.576], [-0.362, 4.456, -16.591], [-9.089, 13.664, -16.621], [-8.343, 9.402, -16.538], [-6.483, 12.076, -16.236], [-1.043, 8.813, -16.208], [-2.903, 6.07, -15.934], [-2.333, 3.586, -15.007], [-5.981, 9.835, -15.011], [0.174, 2.37, -15.052], [1.905, 4.756, -15.035], [-9.34, 11.382, -15.044], [-6.99, 14.386, -14.998], [-1.799, 10.961, -14.929], [-3.5, 8.61, -14.916], [-7.682, 7.494, -14.936], [-0.087, 6.705, -14.902], [-9.115, 13.481, -14.018], [-5.456, 7.599, -13.862], [-5.84, 12.232, -13.723], [2.031, 6.992, -13.72], [-2.08, 7.134, -13.707], [-8.115, 9.787, -13.709], [-0.381, 4.581, -13.712], [-3.927, 10.692, -13.526], [-7.541, 16.391, -13.546], [-3.62, 5.142, -13.496], [-9.516, 13.841, -11.636], [-5.862, 13.473, -11.581], [-1.951, 8.213, -11.577], [-5.706, 8.23, -11.55], [-1.93, 2.589, -11.525], [-7.573, 15.145, -11.51], [-3.816, 4.026, -11.474], [-0.041, 4.016, -11.487], [-7.762, 9.369, -11.466], [-3.822, 9.636, -11.439], [-9.58, 12.351, -9.738], [-1.933, 6.818, -9.663], [-5.74, 6.819, -9.653], [-5.829, 12.204, -9.615], [1.924, 6.741, -9.592], [-7.757, 10.874, -9.629], [-0.031, 5.444, -9.605], [-3.837, 5.439, -9.589], [-7.63, 16.42, -9.573], [-3.837, 10.959, -9.545], [-5.797, 13.608, -7.704], [-9.602, 13.662, -7.75], [-5.764, 8.196, -7.722], [-1.923, 8.174, -7.712], [-1.931, 2.709, -7.695], [-7.726, 9.516, -7.71], [-0.007, 4.068, -7.702], [-3.849, 4.077, -7.683], [-7.675, 15.019, -7.689], [-3.837, 9.548, -7.673], [-7.714, 10.894, -5.781], [-5.785, 12.251, -5.778], [-3.854, 5.456, -5.767], [-1.924, 6.809, -5.786], [-3.846, 10.912, -5.758], [-5.776, 6.824, -5.792], [-11.547, 10.918, -5.761], [-9.623, 12.284, -5.812], [0.001, 5.444, -5.776], [1.926, 6.804, -5.773], [-5.781, 13.625, -3.854], [-7.708, 9.538, -3.854], [-1.927, 8.175, -3.854], [-3.854, 4.088, -3.854], [-5.781, 8.175, -3.854], [-3.854, 9.538, -3.854], [1.927, 2.725, -3.854], [-7.708, 14.988, -3.854], [-1.927, 2.725, -3.854], [0.0, 4.088, -3.854], [-7.708, 10.9, -1.927], [-5.781, 12.262, -1.927], [-3.854, 5.45, -1.927], [-1.927, 6.812, -1.927], [-3.854, 10.9, -1.927], [-5.781, 6.812, -1.927], [0.0, 0.0, -1.927], [-9.634, 12.262, -1.927], [0.0, 5.45, -1.927], [1.927, 6.812, -1.927], [-5.781, 13.625, 0.0], [-7.708, 9.538, 0.0], [-1.927, 8.175, 0.0], [-3.854, 4.088, 0.0], [-5.781, 8.175, 0.0], [-3.854, 9.538, 0.0], [1.927, 2.725, 0.0], [-7.708, 14.988, 0.0], [-1.927, 2.725, 0.0], [0.0, 4.088, 0.0], [-7.708, 10.9, 1.927], [-5.781, 12.262, 1.927], [-3.854, 5.45, 1.927], [-1.927, 6.812, 1.927], [-3.854, 10.9, 1.927], [-5.781, 6.812, 1.927], [-11.561, 10.9, 1.927], [-9.634, 12.262, 1.927], [0.0, 5.45, 1.927], [1.927, 6.812, 1.927], [-5.781, 13.625, 3.854], [-7.708, 9.538, 3.854], [-1.927, 8.175, 3.854], [-3.854, 4.088, 3.854], [-5.781, 8.175, 3.854], [-3.854, 9.538, 3.854], [1.927, 2.725, 3.854], [-7.708, 14.988, 3.854], [-1.927, 2.725, 3.854], [0.0, 4.088, 3.854], [-7.712, 10.898, 5.778], [-5.788, 12.261, 5.784], [-3.867, 5.434, 5.786], [-1.94, 6.793, 5.77], [-3.862, 10.901, 5.769], [-5.788, 6.806, 5.781], [-11.56, 10.905, 5.776], [-9.632, 12.265, 5.789], [0.007, 5.464, 5.76], [1.933, 6.825, 5.798], [0.019, 4.105, 7.676], [-3.868, 9.519, 7.676], [-3.883, 4.042, 7.704], [-7.722, 9.532, 7.705], [-7.704, 14.994, 7.707], [-1.963, 8.142, 7.696], [-9.629, 13.635, 7.716], [-1.909, 2.748, 7.731], [-5.795, 8.167, 7.71], [-5.786, 13.62, 7.716], [0.024, 5.526, 9.542], [-3.851, 10.866, 9.594], [-7.734, 10.924, 9.608], [-3.93, 5.396, 9.622], [-7.698, 16.369, 9.62], [-1.989, 6.721, 9.591], [-5.781, 12.213, 9.627], [-5.804, 6.796, 9.639], [-9.644, 12.294, 9.673], [1.963, 6.86, 9.691], [0.034, 4.245, 11.463], [-7.716, 9.497, 11.468], [-3.84, 9.482, 11.491], [-3.954, 3.949, 11.515], [-7.665, 14.958, 11.508], [-2.003, 7.986, 11.55], [-5.753, 13.549, 11.549], [-1.871, 2.861, 11.587], [-5.776, 8.16, 11.57], [-9.659, 13.703, 11.584], [-3.547, 10.673, 13.485], [-0.008, 5.342, 13.554], [-7.453, 16.057, 13.553], [-5.826, 6.995, 13.625], [-7.81, 10.149, 13.696], [-4.384, 4.38, 13.772], [-1.978, 6.846, 13.745], [-9.744, 12.617, 13.711], [-5.562, 12.589, 13.768], [-1.563, 2.328, 13.917], [-7.699, 12.318, 14.889], [0.474, 3.294, 14.921], [2.117, 5.673, 14.955], [-4.013, 6.453, 15.022], [0.044, 7.59, 15.044], [-2.059, 4.496, 15.07], [-5.546, 10.497, 15.066], [-2.546, 8.908, 15.088], [-7.394, 8.021, 15.059], [-6.0, 14.671, 15.051], [-10.41, 11.654, 15.947], [-8.506, 14.467, 16.221], [-2.988, 11.15, 16.393], [-5.037, 8.395, 16.464], [-1.472, 2.435, 16.56], [-0.433, 9.582, 16.66], [-7.718, 10.086, 16.617], [-2.1, 6.835, 16.697], [-5.774, 12.728, 16.662], [0.312, 5.138, 16.731], [0.897, 2.842, 17.654], [2.782, 5.677, 17.717], [-8.284, 12.276, 17.663], [-4.448, 6.335, 17.849], [-6.22, 15.092, 17.74], [-7.386, 7.837, 17.825], [-2.855, 8.982, 17.866], [-5.178, 10.598, 17.852], [0.249, 7.394, 17.915], [-2.057, 4.584, 17.915], [-2.878, 11.219, 19.458], [-2.084, 6.865, 19.452], [-1.277, 2.469, 19.435], [-8.429, 14.431, 19.396], [-7.596, 10.141, 19.365], [-5.174, 8.392, 19.473], [-0.543, 9.492, 19.462], [0.367, 5.052, 19.409], [-10.452, 11.71, 19.477], [-5.958, 12.777, 19.361], [-7.434, 7.902, 20.714], [-2.807, 8.982, 20.73], [-1.991, 4.609, 20.688], [2.653, 5.702, 20.669], [-8.156, 12.232, 20.693], [-4.47, 6.265, 20.731], [0.17, 7.342, 20.733], [0.917, 2.989, 20.789], [-6.082, 14.97, 20.644], [-5.277, 10.635, 20.668], [-2.837, 11.27, 22.286], [-2.061, 6.911, 22.27], [-1.297, 2.533, 22.271], [-8.212, 14.524, 22.236], [-7.446, 10.161, 22.246], [-5.231, 8.331, 22.295], [-0.607, 9.425, 22.287], [0.156, 5.07, 22.28], [-10.628, 11.589, 22.274], [-5.981, 12.684, 22.234], [-4.512, 6.274, 23.859], [0.1, 7.357, 23.854], [0.877, 2.989, 23.859], [-6.007, 14.968, 23.779], [-5.258, 10.595, 23.82], [-7.384, 7.857, 23.872], [-2.769, 8.986, 23.859], [-2.043, 4.623, 23.799], [2.572, 5.699, 23.792], [-8.205, 12.234, 23.794], [-2.886, 11.16, 25.18], [-2.187, 6.842, 25.079], [-1.451, 2.521, 25.12], [-8.27, 14.468, 25.052], [-7.53, 10.093, 25.081], [-5.1, 8.393, 25.191], [-0.478, 9.509, 25.124], [0.176, 5.151, 25.113], [-10.564, 11.614, 25.092], [-5.924, 12.739, 25.034]]}, "structure_relaxed_in_r2scan": {"lattice_angstrom": [[3.854, 5.45, 0.0], [-11.561, 10.9, 0.0], [0.669, 0.702, 44.538]], "species": ["Pd", "Pd", "Pd", "Pd", "Pd", "Pd", "Pd", "Pd", "Pd", "Pd", "Ti", "Ti", "Ti", "Ti", "Ti", "Ti", "Ti", "Ti", "Ti", "Ti", "Pd", "Pd", "Pd", "Pd", "Pd", "Pd", "Pd", "Pd", "Pd", "Pd", "P", "P", "P", "P", "P", "Ga", "Ga", "Ga", "Ga", "Ga", "Ga", "Ga", "Ga", "Ga", "Ga", "P", "P", "P", "P", "P", "P", "P", "P", "P", "P", "Ga", "Ga", "Ga", "Ga", "Ga", "Ga", "Ga", "Ga", "Ga", "Ga", "P", "P", "P", "P", "P", "Ga", "P", "Ga", "P", "Ga", "P", "Ga", "P", "Ga", "P", "Ga", "P", "Ga", "P", "Ga", "P", "Ga", "P", "Ga", "P", "Ga", "P", "Ga", "P", "Ga", "P", "Ga", "P", "Ga", "P", "Ga", "P", "Ga", "P", "Ga", "P", "Ga", "P", "Ga", "P", "Ga", "P", "Ga", "P", "Ga", "P", "Ga", "P", "Ga", "P", "Ga", "P", "Ga", "P", "Ga", "P", "Ga", "P", "Ga", "P", "Ga", "P", "Ga", "P", "Ga", "P", "Ga", "P", "Ga", "P", "P", "P", "P", "P", "P", "Ga", "Ga", "Ga", "Ga", "Ga", "Ga", "Ga", "Ga", "Ga", "Ga", "P", "P", "P", "P", "P", "P", "P", "P", "P", "P", "Ga", "Ga", "Ga", "Ga", "Ga", "Ga", "Ga", "Ga", "P", "Ga", "Ga", "P", "P", "P", "P", "Pd", "Pd", "Pd", "Pd", "Pd", "Pd", "Pd", "Pd", "Pd", "Pd", "Ti", "Ti", "Ti", "Ti", "Ti", "Ti", "Ti", "Ti", "Ti", "Ti", "Pd", "Pd", "Pd", "Pd", "Pd", "Pd", "Pd", "Pd", "Pd", "Pd", "Pd", "Pd", "Pd", "Pd", "Pd", "Pd", "Pd", "Pd", "Pd", "Pd", "Ti", "Ti", "Ti", "Ti", "Ti", "Ti", "Ti", "Ti", "Ti", "Ti", "Pd", "Pd", "Pd", "Pd", "Pd", "Pd", "Pd", "Pd", "Pd", "Pd", "Ti", "Ti", "Ti", "Ti", "Ti", "Ti", "Ti", "Ti", "Ti", "Ti", "Pd", "Pd", "Pd", "Pd", "Pd", "Pd", "Pd", "Pd", "Pd", "Pd"], "cartesian_positions_angstrom": [[0.27, 2.323, -17.905], [1.828, 4.933, -17.904], [-5.975, 9.991, -17.797], [-8.875, 11.507, -17.85], [-6.678, 14.215, -17.835], [-4.296, 12.619, -17.79], [-2.718, 3.99, -17.709], [-5.099, 5.512, -17.693], [-3.267, 8.149, -17.677], [-0.676, 6.695, -17.694], [1.753, 7.156, -16.735], [-3.685, 10.504, -16.654], [-11.199, 10.93, -16.703], [-5.594, 7.73, -16.608], [-0.363, 4.466, -16.586], [-9.061, 13.697, -16.615], [-8.342, 9.412, -16.542], [-6.469, 12.084, -16.217], [-1.033, 8.816, -16.206], [-2.898, 6.084, -15.868], [-2.333, 3.574, -15.0], [-5.962, 9.783, -15.035], [0.157, 2.332, -15.06], [1.921, 4.843, -15.026], [-9.319, 11.43, -15.037], [-6.928, 14.433, -15.052], [-1.768, 10.974, -14.946], [-3.493, 8.601, -14.94], [-7.681, 7.458, -14.957], [-0.113, 6.732, -14.903], [-9.132, 13.557, -14.038], [-5.479, 7.633, -13.898], [-5.841, 12.216, -13.741], [2.015, 6.992, -13.729], [-2.11, 7.125, -13.714], [-8.115, 9.757, -13.779], [-0.334, 4.567, -13.751], [-3.909, 10.682, -13.563], [-7.501, 16.385, -13.551], [-3.657, 5.104, -13.483], [-9.536, 13.854, -11.658], [-5.88, 13.461, -11.604], [-1.977, 8.181, -11.565], [-5.731, 8.232, -11.581], [-1.934, 2.563, -11.532], [-7.583, 15.147, -11.502], [-3.833, 3.998, -11.461], [-0.068, 4.017, -11.502], [-7.79, 9.378, -11.511], [-3.835, 9.628, -11.457], [-9.585, 12.36, -9.741], [-1.946, 6.806, -9.642], [-5.753, 6.825, -9.665], [-5.837, 12.2, -9.627], [1.914, 6.74, -9.586], [-7.772, 10.866, -9.659], [-0.042, 5.434, -9.618], [-3.856, 5.432, -9.593], [-7.632, 16.424, -9.57], [-3.843, 10.952, -9.564], [-5.8, 13.601, -7.715], [-9.602, 13.658, -7.755], [-5.771, 8.191, -7.732], [-1.935, 8.171, -7.707], [-1.939, 2.708, -7.696], [-7.73, 9.516, -7.725], [-0.01, 4.067, -7.708], [-3.857, 4.077, -7.681], [-7.674, 15.021, -7.688], [-3.844, 9.554, -7.68], [-7.717, 10.887, -5.792], [-5.788, 12.253, -5.78], [-3.861, 5.453, -5.77], [-1.928, 6.808, -5.782], [-3.851, 10.908, -5.764], [-5.781, 6.827, -5.793], [-11.547, 10.915, -5.763], [-9.622, 12.285, -5.809], [-0.003, 5.438, -5.782], [1.924, 6.803, -5.771], [-5.781, 13.625, -3.854], [-7.708, 9.538, -3.854], [-1.927, 8.175, -3.854], [-3.854, 4.088, -3.854], [-5.781, 8.175, -3.854], [-3.854, 9.538, -3.854], [1.927, 2.725, -3.854], [-7.708, 14.988, -3.854], [-1.927, 2.725, -3.854], [0.0, 4.088, -3.854], [-7.708, 10.9, -1.927], [-5.781, 12.262, -1.927], [-3.854, 5.45, -1.927], [-1.927, 6.812, -1.927], [-3.854, 10.9, -1.927], [-5.781, 6.812, -1.927], [0.0, 0.0, -1.927], [-9.634, 12.262, -1.927], [0.0, 5.45, -1.927], [1.927, 6.812, -1.927], [-5.781, 13.625, 0.0], [-7.708, 9.538, 0.0], [-1.927, 8.175, 0.0], [-3.854, 4.088, 0.0], [-5.781, 8.175, 0.0], [-3.854, 9.538, 0.0], [1.927, 2.725, 0.0], [-7.708, 14.988, 0.0], [-1.927, 2.725, 0.0], [0.0, 4.088, 0.0], [-7.708, 10.9, 1.927], [-5.781, 12.262, 1.927], [-3.854, 5.45, 1.927], [-1.927, 6.812, 1.927], [-3.854, 10.9, 1.927], [-5.781, 6.812, 1.927], [-11.561, 10.9, 1.927], [-9.634, 12.262, 1.927], [0.0, 5.45, 1.927], [1.927, 6.812, 1.927], [-5.781, 13.625, 3.854], [-7.708, 9.538, 3.854], [-1.927, 8.175, 3.854], [-3.854, 4.088, 3.854], [-5.781, 8.175, 3.854], [-3.854, 9.538, 3.854], [1.927, 2.725, 3.854], [-7.708, 14.988, 3.854], [-1.927, 2.725, 3.854], [0.0, 4.088, 3.854], [-7.707, 10.898, 5.785], [-5.783, 12.268, 5.777], [-3.865, 5.435, 5.79], [-1.934, 6.796, 5.767], [-3.856, 10.906, 5.77], [-5.782, 6.817, 5.784], [-11.56, 10.904, 5.776], [-9.63, 12.265, 5.786], [0.011, 5.462, 5.762], [1.936, 6.83, 5.795], [0.03, 4.112, 7.68], [-3.85, 9.538, 7.681], [-3.873, 4.052, 7.711], [-7.705, 9.545, 7.72], [-7.698, 14.998, 7.704], [-1.953, 8.147, 7.693], [-9.623, 13.632, 7.713], [-1.902, 2.753, 7.731], [-5.777, 8.178, 7.714], [-5.774, 13.63, 7.703], [0.045, 5.525, 9.554], [-3.817, 10.895, 9.6], [-7.705, 10.929, 9.638], [-3.909, 5.398, 9.641], [-7.701, 16.376, 9.615], [-1.97, 6.729, 9.581], [-5.759, 12.232, 9.601], [-5.766, 6.826, 9.645], [-9.63, 12.284, 9.659], [1.972, 6.876, 9.687], [0.051, 4.243, 11.476], [-7.69, 9.526, 11.521], [-3.8, 9.536, 11.5], [-3.94, 3.957, 11.529], [-7.674, 14.965, 11.495], [-1.98, 7.998, 11.531], [-5.736, 13.594, 11.494], [-1.859, 2.866, 11.604], [-5.738, 8.204, 11.573], [-9.658, 13.674, 11.576], [-3.357, 10.663, 13.531], [0.038, 5.342, 13.579], [-7.464, 16.037, 13.556], [-5.795, 7.099, 13.646], [-7.678, 10.047, 13.815], [-4.322, 4.36, 13.813], [-1.907, 6.881, 13.702], [-9.77, 12.605, 13.73], [-5.745, 12.707, 13.701], [-1.571, 2.372, 13.944], [-7.747, 12.328, 14.917], [0.494, 3.302, 14.953], [2.159, 5.694, 14.979], [-3.909, 6.482, 14.935], [0.084, 7.557, 15.089], [-2.005, 4.506, 15.106], [-5.398, 10.76, 15.04], [-2.497, 8.892, 15.114], [-7.604, 7.764, 15.058], [-6.028, 14.657, 15.059], [-10.409, 11.672, 15.944], [-8.52, 14.466, 16.27], [-3.038, 11.097, 16.514], [-5.113, 8.383, 16.212], [-1.453, 2.432, 16.602], [-0.443, 9.596, 16.664], [-7.714, 10.054, 16.556], [-2.096, 6.823, 16.74], [-5.846, 12.745, 16.768], [0.315, 5.154, 16.733], [0.898, 2.889, 17.712], [2.728, 5.655, 17.75], [-8.297, 12.229, 17.682], [-4.514, 6.381, 17.778], [-6.189, 15.101, 17.764], [-7.361, 7.872, 17.812], [-2.932, 8.92, 17.861], [-5.289, 10.523, 17.817], [0.237, 7.417, 17.936], [-2.079, 4.568, 17.946], [-2.974, 11.192, 19.439], [-2.122, 6.843, 19.472], [-1.304, 2.441, 19.461], [-8.395, 14.416, 19.434], [-7.64, 10.122, 19.404], [-5.186, 8.38, 19.535], [-0.608, 9.53, 19.438], [0.329, 5.086, 19.432], [-10.466, 11.702, 19.514], [-5.917, 12.759, 19.397], [-7.422, 7.885, 20.746], [-2.812, 8.97, 20.748], [-2.0, 4.593, 20.708], [2.645, 5.685, 20.707], [-8.155, 12.226, 20.732], [-4.529, 6.259, 20.734], [0.129, 7.37, 20.732], [0.896, 3.001, 20.78], [-6.102, 14.969, 20.696], [-5.329, 10.618, 20.706], [-2.865, 11.26, 22.286], [-2.067, 6.901, 22.267], [-1.302, 2.53, 22.283], [-8.228, 14.507, 22.252], [-7.472, 10.154, 22.271], [-5.242, 8.319, 22.322], [-0.616, 9.434, 22.275], [0.159, 5.074, 22.272], [-10.634, 11.596, 22.294], [-5.984, 12.672, 22.263], [-4.539, 6.266, 23.834], [0.074, 7.35, 23.825], [0.848, 2.996, 23.852], [-6.036, 14.974, 23.801], [-5.284, 10.598, 23.831], [-7.372, 7.85, 23.882], [-2.751, 8.973, 23.845], [-2.025, 4.607, 23.782], [2.584, 5.685, 23.804], [-8.178, 12.224, 23.82], [-2.884, 11.145, 25.173], [-2.226, 6.823, 25.062], [-1.471, 2.505, 25.121], [-8.289, 14.45, 25.058], [-7.529, 10.082, 25.09], [-5.069, 8.383, 25.191], [-0.443, 9.493, 25.095], [0.178, 5.167, 25.104], [-10.576, 11.636, 25.1], [-5.908, 12.739, 25.049]]}}], "notes_on_the_results": {"notes": ["the search could add or remove atoms at the chemical potentials given, as if from a reservoir, and the interface energy includes what that gained; had the two crystals been their only source, with pure elements left over, the same cells would give 0.83 J/m², or less if those elements reacted in turn"]}, "run_times": ["structure search with the learned potential PET-MAD, 2 runs (260 atoms): 971 to 1,063 s each on 16 vCPUs (Intel Xeon).", "r²SCAN relaxation in our DFT code, 2 runs (260 atoms): 312 to 640 s each on 60 vCPUs (AMD EPYC).", "r²SCAN single point in our DFT code (260 atoms): 857 s on 60 vCPUs (AMD EPYC).", "r²SCAN single point in our DFT code (260 atoms): 257 s on 60 vCPUs (AMD EPYC)."]}